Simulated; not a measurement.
{"subject": "Diffusion of one Ru adatom at a B step (with a triangular microfacet), with Ti in every third site of its edge, of Ru(0001)", "series": ["Ru adatoms at a B step (with a triangular microfacet) of Ru(0001), with a solute in its edge, in which the solute changes"], "substrate": "The cell has Ru₁₀₇Ti and one adatom, in 8.07 × 19.12 Å at 90°, and is 24.6 Å high. It was cut from the hcp crystal (a = 2.691 Å in PBEsol, and r²SCAN+rVV10's c/a of 1.577), with close-packed rows along x, and its lowest 54 atoms are held. The slab is the vicinal (1 0 -1 8) face, whose straight steps have no kinks and lie only four or five rows apart. The added element's arrangement is a chosen model, and wasn't compared with others, such as mixed, clustered or misfitted ones. The clean slab was relaxed in each semilocal method, also from one random shake, which found nothing lower by over 0.02 eV. No other reconstruction was tried, whatever the real face does.", "method": {"PBEsol": "Plane-wave PAW in the DFT code, with a cutoff of 420 eV (the middle of a smooth one), 4 × 2 k-points shifted off Γ, Gaussian smearing of 0.15 eV extrapolated to zero, and a dipole correction. Spin is collinear, with a free moment. Each site and saddle is converged to 0.03 eV/Å on DFT's own forces, and each saddle's DFT curvature along its path is negative or nearly zero, unless a doubt says otherwise. Forces had an SCF tolerance of 1e-6 eV an atom, which is looser than the default. Each energy had the default, and the program's search for lower electronic states. In a magnetic slab that search keeps the order of the slab's moments.", "r²SCAN+rVV10": "Converged in the same way at its own lattice constant (+0.2%), with a cutoff of 450 eV. Its points began at PBEsol's, and it had no search of its own for other sites or paths.", "RPBE": "Converged in the same way at its own lattice constant (+1.6%), with a cutoff of 420 eV. Its points began at PBEsol's, and it had no search of its own for other sites or paths.", "search": "The learned potential PET-MAD-S v1.6.0 and then PET-OMAD-S v1.0.0, corrected to this case's 64 PBEsol points, proposed the structures. From 31 unlike places it found 15 sites and traced 12 paths between sites, and 6 exchanges with one surface atom, of which DFT followed the lowest if it came within about 0.6 eV of the hops. Every energy here is DFT's, but which sites a saddle joins, and the stability of each point in other directions, rest on that corrected potential.", "left_out": "The energies have no zero-point or thermal part, and no spin–orbit coupling. The cell is neutral, and the surface has no defects but those named."}, "known_errors": ["Against 5 measured barriers along steps, r²SCAN+rVV10's median error is 35% (0.27 eV), and against 10 measured Ehrlich–Schwoebel barriers it is 0.15 eV (120% of their mean size), with 0.68 eV the worst. PBEsol's are 39% and 136%, and RPBE's 30% and 98%. Always guessing the median measured value would err by 18% and 0.05 eV (44%), so both miss our marks. It was noticed afterwards that one measured descent probably counts from a trap at the step's brink. Counted so, r²SCAN+rVV10's median error falls to 0.10 eV (85%), which still misses. Real steps have kinks, at which descent can be easier. On flat faces, mostly of metals, r²SCAN+rVV10's barriers have a median error of 26% against 87 measurements, which misses our mark of 20%.", "Against 26 measured adsorption energies of metal atoms, nearly all on metals, r²SCAN+rVV10's median error is 26% (0.53 eV; always guessing the measured median gives 15%), and it binds too strongly in 21. That misses our mark of 10%.", "A harder search from other starts, begun on another potential, was made for 7 random cases of this sort (1 slower one had not ended, and may do worse). It changed none of 27 barriers by over 0.03 eV, and 1 more had a value in only one of the searches. Rearranged structures are only met by chance, and it met one over 0.1 eV below the usual search's lowest in none of those cases.", "In 4 random cases at steps, one more layer with a finer k-mesh and more vacuum changed barriers by a mean of 0.02 eV (4% of their mean size) and at most 0.05 eV, and adsorption energies by a mean of 0.01 eV (1% or less of their mean size) and at most 0.01 eV. It changed one case's Ehrlich–Schwoebel barriers by more, from +0.09 to -0.06 eV by a hop, and from -0.07 to -0.16 by exchange. Wider terraces weren't tried. "], "meanings": "An adsorption energy is from the clean slab and the free atom, and is negative where the atom binds. The terrace's hop runs along the step, between the first and second rows behind the edge's own. A barrier for descending counts from the lowest site at the brink, or from the terrace's if the brink has none. An Ehrlich–Schwoebel barrier is the descent's saddle less that of the terrace's hop. In an exchange the adatom takes the place of an atom of the edge, and pushes it out to the step's foot. Exchange on the terrace and along the foot isn't covered, though on some (100) faces it is the terrace's easier move.", "doubts": ["Some of these results are doubtful; see the notes after them."], "energies_eV": {"barrier for hopping along the step's foot": {"PBEsol": 0.588, "r²SCAN+rVV10": 0.644, "RPBE": 0.489}, "barrier for descending by a hop": {"PBEsol": 1.116, "r²SCAN+rVV10": 0.978, "RPBE": 0.936}, "barrier for descending by exchange": {"PBEsol": 0.198, "r²SCAN+rVV10": 0.245, "RPBE": 0.304}, "energy at the step's foot, from the terrace": {"PBEsol": -0.641, "r²SCAN+rVV10": -0.644, "RPBE": -0.423}, "adsorption energy at the step's foot": {"PBEsol": -6.892, "r²SCAN+rVV10": -5.885, "RPBE": -5.215}, "adsorption energy in the rearranged structure": {"PBEsol": -7.334}}, "agreement_between_methods": ["The barrier for hopping along the step's foot spans 0.155 eV among these 3 methods, or 27% of their mean size.", "The adsorption energy at the step's foot spans 1.677 eV among these 3 methods, or 28% of their mean size.", "Of descent by a hop and descent by exchange, descent by exchange is lower in PBEsol, r²SCAN+rVV10 and RPBE.", "They agree on the sign of each energy that more than one of them gives."], "rates_per_second": {"about": "At 25, 100, 250 and 400 °C, for crossing one copy of that saddle from the site that its barrier counts from, by transition-state theory with no tunnelling or recrossing. Every method takes PBEsol's prefactors, which treat the adatom alone, on a held slab, as a quantum harmonic oscillator. The prefactors haven't been checked against measurements, and an error of 0.1 eV in a barrier changes a rate 49-fold at 25 °C and 5.6-fold at 400 °C.", "hopping on the terrace": {"prefactor": "3.8e12, 3.7e12, 3.7e12, 3.7e12 (from vibrations of 3.6, 3.8 and 6.6 THz at the site, and 3.9 and 6.3 THz across the saddle)", "PBEsol": "1.7e-1, 8.0e1, 9.1e4, 4.5e6", "r²SCAN+rVV10": "2.3e2, 2.6e4, 5.7e6, 1.1e8", "RPBE": "2.3e0, 6.4e2, 4.0e5, 1.4e7", "fastest_over_slowest": "1.4e3, 3.3e2, 62, 25"}, "hopping along the step's foot": {"prefactor": "1.5e12, 1.5e12, 1.5e12, 1.5e12 (from vibrations of 1.9, 3.3 and 6.1 THz at the site, and 4.8 and 5.3 THz across the saddle)", "PBEsol": "1.8e2, 1.7e4, 3.3e6, 6.0e7", "r²SCAN+rVV10": "2.0e1, 3.1e3, 9.5e5, 2.3e7", "RPBE": "8.3e3, 3.8e5, 3.0e7, 3.3e8", "fastest_over_slowest": "4.2e2, 1.2e2, 31, 14"}, "descending by a hop": {"prefactor": "2.5e12, 2.5e12, 2.5e12, 2.5e12 (from vibrations of 3.1, 3.2 and 6.5 THz at the site, and 3.9 and 6.6 THz across the saddle)", "PBEsol": "3.4e-7, 2.1e-3, 4.4e1, 1.1e4", "r²SCAN+rVV10": "7.3e-5, 1.5e-1, 9.4e2, 1.2e5", "RPBE": "3.7e-4, 5.7e-1, 2.4e3, 2.4e5", "fastest_over_slowest": "1.1e3, 2.7e2, 54, 22"}, "descending by exchange": {"prefactor": "3.8e12, 3.7e12, 3.7e12, 3.7e12 (assumed to be that for hopping on the terrace, so these rates may be tenfold off or more)", "PBEsol": "1.7e9, 7.9e9, 4.6e10, 1.2e11", "r²SCAN+rVV10": "2.7e8, 1.8e9, 1.6e10, 5.4e10", "RPBE": "2.7e7, 2.9e8, 4.4e9, 2.0e10", "fastest_over_slowest": "62, 27, 10, 6.2"}}, "sites_and_saddles_in_PBEsol": {"terrace site": {"nearest_neighbours_A": "1 Ru at 2.35, 2 Ru at 2.36", "distance_beyond_the_edge's_row_A": -3.73, "height_over_the_edge's_row_A": 1.72, "most_displaced_atom_of_the_slab": "Ru, by 0.20 Å", "adatom's_Bader_charge_e": -0.06, "adatom's_Hirshfeld_moment_muB": 0.0, "change_in_the_work_function_eV": -0.25, "atoms_around_the_adatom_A": "Ru 0.00 0.00 0.00; Ru 0.00 2.01 -1.21; Ru 1.45 -0.51 -1.79; Ru -1.45 -0.51 -1.79; Ru 2.68 1.84 -1.30; Ru -2.68 1.84 -1.30; Ru 0.00 -2.70 -2.34; Ru 0.00 0.80 -3.65"}, "saddle on the terrace": {"nearest_neighbours_A": "1 Ru at 2.29, 1 Ru at 2.32, 1 Ru at 2.65", "distance_beyond_the_edge's_row_A": -3.23, "height_over_the_edge's_row_A": 1.76, "most_displaced_atom_of_the_slab": "Ru, by 0.27 Å", "adatom's_Bader_charge_e": -0.07, "adatom's_Hirshfeld_moment_muB": 0.0, "change_in_the_work_function_eV": -0.24, "adatom's_rough_share_of_the_motion_along_the_path": 0.88, "atoms_around_the_adatom_A": "Ru 0.00 0.00 0.00; Ru -0.56 -1.04 -1.97; Ru 0.99 1.57 -1.39; Ru -1.82 1.37 -1.36; Ru 2.23 -0.90 -1.95; Ru -0.48 3.60 -0.99; Ru -3.18 -0.91 -1.98; Ru 0.88 0.33 -3.79; Ru 0.88 -3.18 -2.51; Ru 3.64 1.35 -1.49"}, "site at the brink": {"energy_over_the_terrace_site_eV": -0.046, "nearest_neighbours_A": "1 Ti at 2.23, 2 Ru at 2.41", "distance_beyond_the_edge's_row_A": -1.21, "height_over_the_edge's_row_A": 1.69, "most_displaced_atom_of_the_slab": "Ti, by 0.20 Å", "adatom's_Bader_charge_e": -0.35, "adatom's_Hirshfeld_moment_muB": 0.0, "change_in_the_work_function_eV": -0.16, "atoms_around_the_adatom_A": "Ru 0.00 0.00 0.00; Ti 0.00 1.85 -1.24; Ru -1.43 -0.67 -1.83; Ru 1.43 -0.67 -1.82; Ru -2.73 1.55 -1.35; Ru 2.73 1.55 -1.35; Ru 0.00 0.62 -3.65; Ru 0.00 -2.91 -2.36"}, "saddle of the descent by a hop": {"energy_over_the_terrace_site_eV": 1.07, "nearest_neighbours_A": "2 Ru at 2.27", "distance_beyond_the_edge's_row_A": 0.9, "height_over_the_edge's_row_A": 1.56, "most_displaced_atom_of_the_slab": "Ru, by 0.11 Å", "adatom's_Bader_charge_e": -0.07, "adatom's_Hirshfeld_moment_muB": 0.51, "cell's_moment_muB": 0.52, "change_in_the_work_function_eV": -0.2, "adatom's_rough_share_of_the_motion_along_the_path": 0.96, "atoms_around_the_adatom_A": "Ru 0.00 0.00 0.00; Ru 1.41 -0.53 -1.70; Ru -1.41 -0.53 -1.70; Ru 0.00 -2.72 -2.17; Ru 0.00 0.83 -3.46; Ti -4.04 -0.42 -1.65; Ru -2.69 -2.75 -2.19; Ru 2.69 -2.75 -2.19"}, "saddle of the descent by exchange": {"energy_over_the_terrace_site_eV": 0.152, "nearest_neighbours_A": "1 Ti at 2.16", "distance_beyond_the_edge's_row_A": -0.52, "height_over_the_edge's_row_A": 1.06, "most_displaced_atom_of_the_slab": "Ti, by 1.21 Å, with its neighbours 1 Ru at 2.16, 2 Ru at 2.48 Å", "adatom's_Bader_charge_e": -0.37, "adatom's_Hirshfeld_moment_muB": 0.0, "change_in_the_work_function_eV": -0.13, "adatom's_rough_share_of_the_motion_along_the_path": 0.55, "atoms_around_the_adatom_A": "Ru 0.00 0.00 0.00; Ti 0.00 2.06 -0.66; Ru -1.43 -1.48 -1.40; Ru 1.43 -1.48 -1.40; Ru 2.69 0.73 -0.88; Ru -2.69 0.73 -0.88; Ru 0.00 -0.18 -3.16; Ru 1.39 2.11 -2.72; Ru -1.39 2.11 -2.72; Ru -2.68 -0.20 -3.21; Ru 2.68 -0.20 -3.21; Ru 0.00 -3.73 -1.92"}, "site at the step's foot": {"energy_over_the_terrace_site_eV": -0.641, "nearest_neighbours_A": "1 Ru at 2.47, 2 Ru at 2.52, 2 Ru at 2.61", "distance_beyond_the_edge's_row_A": 2.35, "height_over_the_edge's_row_A": -0.1, "most_displaced_atom_of_the_slab": "Ru, by 0.12 Å", "adatom's_Bader_charge_e": -0.08, "adatom's_Hirshfeld_moment_muB": 0.0, "change_in_the_work_function_eV": -0.04, "atoms_around_the_adatom_A": "Ru 0.00 0.00 0.00; Ru 0.00 -1.00 -2.26; Ru 1.37 1.28 -1.68; Ru -1.38 1.28 -1.68; Ru 1.30 -2.22 -0.42; Ru -1.30 -2.22 -0.42; Ru 2.70 -0.95 -2.19; Ru -2.70 -0.95 -2.19; Ru 0.00 3.61 -1.23; Ru 0.00 1.02 -3.92"}, "saddle along the step's foot": {"energy_over_the_terrace_site_eV": -0.054, "nearest_neighbours_A": "1 Ti at 2.12", "distance_beyond_the_edge's_row_A": 1.94, "height_over_the_edge's_row_A": 0.04, "most_displaced_atom_of_the_slab": "Ti, by 0.47 Å", "adatom's_Bader_charge_e": -0.31, "adatom's_Hirshfeld_moment_muB": 0.0, "change_in_the_work_function_eV": -0.04, "adatom's_rough_share_of_the_motion_along_the_path": 0.85, "atoms_around_the_adatom_A": "Ru 0.00 0.00 0.00; Ti 0.00 -2.11 -0.16; Ru 0.00 1.74 -1.82; Ru 1.32 -0.53 -2.21; Ru -1.32 -0.53 -2.21; Ru 2.73 -1.84 -0.45; Ru -2.73 -1.84 -0.45; Ru 2.69 1.72 -1.78; Ru -2.69 1.72 -1.78; Ru 0.00 -2.84 -2.75"}, "rearranged structure": {"energy_over_the_terrace_site_eV": -1.083, "nearest_neighbours_A": "1 Ru at 2.51, 1 Ru at 2.58, 2 Ru at 2.61, 1 Ru at 2.62, 1 Ru at 2.68, 1 Ru at 2.72, 1 Ti at 2.73", "distance_beyond_the_edge's_row_A": 0.02, "height_over_the_edge's_row_A": 0.03, "most_displaced_atom_of_the_slab": "Ti, by 2.62 Å, with its neighbours 1 Ru at 2.39, 2 Ru at 2.48, 2 Ru at 2.73 Å", "adatom's_Bader_charge_e": -0.24, "adatom's_Hirshfeld_moment_muB": 0.0, "change_in_the_work_function_eV": -0.11, "atoms_around_the_adatom_A": "Ru 0.00 0.00 0.00; Ru 0.01 -0.96 -2.32; Ru -1.34 1.35 -1.75; Ru 1.36 -2.17 -0.50; Ru -1.33 -2.19 -0.51; Ru 1.36 1.30 -1.83; Ru -2.68 -0.02 -0.02; Ru 2.72 0.00 0.00; Ti 1.36 2.35 0.32; Ru -2.68 -0.97 -2.32; Ru 2.71 -0.96 -2.32; Ru -0.02 3.62 -1.30; Ru -0.01 1.04 -4.06"}}, "clean_surface": {"work_function_eV": {"PBEsol": 4.73, "r²SCAN+rVV10": 4.71, "RPBE": 4.43}, "largest_Hirshfeld_moment_of_an_atom_muB": {"PBEsol": 0.0, "r²SCAN+rVV10": 0.93, "RPBE": 0.0}}, "free_atom": {"moment_muB": {"PBEsol": 4.0, "r²SCAN+rVV10": 4.0, "RPBE": 4.0}}, "notes_on_the_results": {"doubts": ["The search met a structure in which the atom has gone beneath the surface, or displaced or reacted with its atoms, and which is 0.44 eV lower in PBEsol. So any barriers are those of a metastable adatom. In PBEsol that structure is the exchange's end.", "For the saddle on the terrace, saddle of the descent by a hop and site at the step's foot, the program warned in r²SCAN+rVV10 that it couldn't confirm the electronic state as the lowest.", "The methods give the adatom unlike spins at its lowest site, with 0.0 μB in PBEsol, 1.6 μB in r²SCAN+rVV10 and 0.0 μB in RPBE.", "The clean slab is magnetic in r²SCAN+rVV10 (up to 0.93 μB on an atom), but not in PBEsol and RPBE. That magnetism may be an error of the functional, which its values then carry."]}, "run_times": ["r²SCAN+rVV10 relaxation of a bulk metal in the DFT code (2 atoms): 12 s on 8 vCPUs (AMD EPYC).", "r²SCAN+rVV10 relaxation of a clean slab (108 atoms): 7,641 s on 16 vCPUs (AMD EPYC).", "PBEsol relaxation of a bulk metal in the DFT code (2 atoms): 8 s on 8 vCPUs (AMD EPYC).", "PBEsol relaxation of a clean slab, 2 runs (108 atoms): 645 to 2,312 s each on 16 vCPUs (Intel Xeon, Intel Xeon Platinum 8259CL).", "search for sites and paths on the learned potential PET-MAD-S v1.6.0 (109 atoms): 891 s on 8 vCPUs (AMD EPYC).", "PBEsol single points that steer the search in the DFT code, 12 runs (109 atoms): 361 to 2,754 s each on 16 vCPUs (AMD EPYC, AMD EPYC 9755, Intel Xeon, Intel Xeon 6975P-C).", "search for sites and paths on the learned potential PET-OMAD-S v1.0.0, corrected to the DFT points so far, 5 runs (109 atoms): 338 to 669 s each on 8 vCPUs (AMD EPYC, Intel Xeon).", "PBEsol points that settle a minimum, and its search for lower states, in the DFT code, 3 runs (109 atoms): 1,595 to 2,516 s each on 16 vCPUs (AMD EPYC 9755, Intel Xeon).", "PBEsol points that settle a saddle, and its search for lower states, in the DFT code, 5 runs (109 atoms): 65 to 182 s each on one H100.", "PBEsol points that settle a saddle, and its search for lower states, in the DFT code, 3 runs (109 atoms): 1,147 to 2,697 s each on 16 vCPUs (AMD EPYC).", "PBEsol points that settle a minimum, and its search for lower states, in the DFT code (109 atoms): 46 s on one H100.", "PBEsol single point of a clean slab, with the search for lower states, in the DFT code (108 atoms): 1,287 s on 16 vCPUs (Intel Xeon).", "PBEsol states of a free atom in the DFT code (1 atoms): 14 s on 8 vCPUs (AMD EPYC).", "PBEsol single points for the adatom's vibrations in the DFT code, 4 runs (109 atoms): 482 to 1,382 s each on 16 vCPUs (AMD EPYC 9755, Intel Xeon, Intel Xeon 6975P-C).", "PBEsol single points for the adatom's vibrations in the DFT code, 2 runs (109 atoms): 26 to 50 s each on one H100.", "r²SCAN+rVV10 single point of a clean slab, with the search for lower states, in the DFT code (108 atoms): 7,908 s on 16 vCPUs (AMD EPYC).", "r²SCAN+rVV10 states of a free atom in the DFT code (1 atoms): 40 s on 8 vCPUs (AMD EPYC).", "r²SCAN+rVV10 points that settle a minimum, and its search for lower states, in the DFT code, 3 runs (109 atoms): 7,498 to 19,754 s each on 32 vCPUs (AMD EPYC 9755, Intel Xeon).", "r²SCAN+rVV10 points that settle a saddle, and its search for lower states, in the DFT code, 4 runs (109 atoms): 159 to 476 s each on one H100.", "r²SCAN+rVV10 points that settle a saddle, and its search for lower states, in the DFT code, 3 runs (109 atoms): 3,591 to 12,258 s each on 32 vCPUs (AMD EPYC 9755, Intel Xeon).", "RPBE relaxation of a bulk metal in the DFT code (2 atoms): 8 s on 8 vCPUs (AMD EPYC).", "RPBE relaxation of a clean slab, 2 runs (108 atoms): 257 to 808 s each on 16 vCPUs (AMD EPYC, AMD EPYC 9R45).", "RPBE single point of a clean slab, with the search for lower states, in the DFT code (108 atoms): 1,154 s on 16 vCPUs (Intel Xeon).", "RPBE states of a free atom in the DFT code (1 atoms): 16 s on 8 vCPUs (AMD EPYC).", "RPBE points that settle a minimum, and its search for lower states, in the DFT code, 3 runs (109 atoms): 933 to 1,479 s each on 16 vCPUs (AMD EPYC, Intel Xeon).", "RPBE points that settle a saddle, and its search for lower states, in the DFT code, 4 runs (109 atoms): 54 to 145 s each on one H100.", "RPBE points that settle a saddle, and its search for lower states, in the DFT code, 3 runs (109 atoms): 1,858 to 5,699 s each on 16 vCPUs (Intel Xeon, Intel Xeon 6975P-C).", "search for sites and paths on the learned potential PET-OMAD-S v1.0.0, corrected to the DFT points so far (109 atoms): 212 s on 16 vCPUs (Intel Xeon)."]}